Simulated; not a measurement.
{"formula": "K2FeSe2", "space_group": "Ibam", "property": "refractive index and optical absorption", "method": {"name": "r²SCAN+rVV10 by independent particles, moved to HSE06's gap, without excitons, local fields, phonons or spin–orbit coupling", "program": "dft", "known_error": "We have no test on magnets, and in our tests on 54 other crystals with direct gaps over 1.2 eV, it missed the refractive index measured below the gap by 3% on average."}, "notes": ["In a magnet one shift for all transitions is crude, and those within an ion's own shell, which colour many such crystals, are missing.", "HSE06 can open a false gap in a magnetic chalcogenide, pnictide or intermetallic compound of V, Cr, Fe, Co or Ni that is really a metal, or make a real gap far too wide: in one of our tests three times the measured one.", "The onsets share the error of HSE06's gap. In our tests on 44 magnetic insulators of 3d metals, HSE06 missed the measured gap, mostly an edge of absorption, by 0.7 eV on average, and was usually too wide.", "The remaining notes are on the crystal's structure and ground state.", "Without a U, the gap in r²SCAN+rVV10 of a compound with moments on an open d shell can be several times too narrow.", "r²SCAN+rVV10 can choose the wrong magnetic order, or give one to a crystal that really has none.", "r²SCAN puts the magnetic metals Cr, Fe and Co too low in energy beside many of their compounds, so this crystal's energy above the hull may be too high."], "structure": {"cell": {"a": 6.999, "b": 13.13, "c": 6.159}, "sites": [["K", "8j", 0.1664, 0.3542, 0], ["Fe", "4a", 0, 0, 0.25], ["Se", "8j", 0.1937, 0.1044, 0]], "relaxed_in": "r²SCAN+rVV10", "starting_structure": "a calculated one from the Open Quantum Materials Database"}, "values": {"refractive_index_at_long_wavelengths": 2.23, "electronic_permittivity": 5.01, "refractive_index_at_589_nm": 1.89, "refractive_index_at_589_nm_by_polarisation": {"along a": 2.2, "along b": 2.21, "along c": 1.26}, "birefringence_at_long_wavelengths": 0.475, "birefringence_at_589_nm": 0.951, "abbe_number": null, "onset_of_direct_absorption_at_1_per_μm_eV": 1.88, "onset_above_band_gap_eV": 0.04, "onset_of_direct_absorption_at_10_per_μm_eV": 1.92, "direct_absorption_at_589_nm_per_μm": 18, "efficiency_of_an_ideal_solar_cell_0.5_μm_thick_by_direct_absorption_percent": 23.6}, "ground_state": {"method": "r²SCAN+rVV10", "program": "dft", "energy_above_hull_meV_per_atom": 11, "magnetic_order": "antiferromagnetic"}, "notes_on_the_results": {"notes": ["Every transition is moved up by 0.54 eV, which makes the least direct gap 1.87 eV, as in HSE06. The band gap in HSE06 is 1.84 eV, and without phonons nothing is absorbed between the two.", "The transition across r²SCAN+rVV10's least direct gap is forbidden or nearly so: its Kane energy 2|p|²/m is under 0.01 eV. The first transition at that point whose mean Kane energy is 1 eV or more lies 1.20 eV higher. But absorption is strong just above that gap, so the transition across the least direct gap doesn't describe the edge.", "Some polarisation reaches 1 per μm at 1.87 eV, and at 2.54 eV all of them do, a spread of 0.67 eV. By axis, it is first reached at 2.54 eV along a, 2.53 eV along b and 1.87 eV along c. In between, the strongest absorption falls back to 0.36 per μm, at 2.46 eV.", "Up to 9 eV, the mean ε₂, smoothed by 0.1 eV, has 7 peaks, of which the lowest in energy and the most prominent are 6.6 at 2.0 eV, 4.4 at 4.6 eV, 4.4 at 5.2 eV and 5.4 at 6.9 eV.", "Light of 589 nm lies above the direct gap, so the index there is the real part of a complex one, which we haven't tested and which can change fast with the wavelength. The mean index doesn't rise from 656 nm to 486, where it is 3.35 and 1.99, so it has no Abbe number.", "The mean indices, the absorption, its onsets and the efficiency are from n and k averaged over the three principal polarisations, whose permittivities are the eigenvalues of the complex tensor. The electronic permittivity is the mean of those eigenvalues in the static limit, and so needn't be the mean index squared. At 589 nm the three polarisations have indices of 1.26, 2.20 and 2.21, and coefficients 4πk/λ of 54, 0.75 and 0.09 per μm. Where the polarisations differ much, a real film or powder can be far from their mean, depending on its grains' size and orientation. Strong transitions at lower photon energies push at least one polarisation's ε₁ near or below zero there. Local fields and those transitions' lifetimes would move and weaken that resonance, so the values at this wavelength are only rough.", "Sunlight (AM1.5G) offers 18.5 mA/cm² above the band gap of 1.84 eV, of which a film 500 nm thick on a mirror, with no reflection at its front, absorbs 16.6. With only the radiative loss of a perfect absorber with that gap, a film's efficiency would be 23.6%.", "At photon energies where a polarisation has a negative ε₁ and an ε₂ under 0.05, it reflects light and hardly absorbs it, so its k counts as zero in the absorption, the onsets and the efficiency."]}, "run_times": {"this_property": ["HSE06 single point with band energies (20 atoms, 18 k-points, bands at 8 k-points, spin-polarised): 44 s on 32 vCPUs (AMD EPYC).", "r²SCAN+rVV10 single point with independent-particle optics (20 atoms, 64 k-points, 253 bands, k·p interpolation between the k-points, spin-polarised): 99 s on 16 vCPUs (AMD EPYC).", "r²SCAN+rVV10 single point with independent-particle optics (20 atoms, 64 k-points, 1 k-point for the optics, 51 empty bands, spin-polarised): 44 s on 16 vCPUs (AMD EPYC).", "Together these used 62 vCPU-minutes."]}}